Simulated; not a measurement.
{"formula": "Rh2Si", "space_group": "Pnma", "property": "relaxed structure and ground state", "method": {"name": "AM05", "program": "VASP 6.6.1", "in_general": "The crystal is relaxed with density functional theory in VASP, a plane-wave PAW code, using AM05, a GGA functional, with spin. DFT starts from a learned potential's guess (PET-MAD or PET-OMat) where that lies near the starting structure, and from the starting structure too where the guess goes far. A few collinear magnetic orders are tried wherever a moment survives, and the relaxation keeps the starting symmetry unless such an order lowers it. All this is at 0 K, for perfectly ordered crystals, without zero-point energy, spin–orbit coupling, a Hubbard U or long-range dispersion forces. VASP gives the energies, forces and stresses, and our own optimiser moves the atoms and the cell, with the stress corrected for the finite cutoff."}, "structure": {"cell": {"a": 5.332, "b": 3.917, "c": 7.394}, "sites": [["Rh", "4c", 0.0269, 0.25, 0.2017], ["Rh", "4c", 0.1626, 0.25, 0.5694], ["Si", "4c", 0.2153, 0.25, 0.8952]], "relaxed_in": "AM05", "starting_structure": "a calculated one from the Materials Project", "before_relaxation": {"space_group": "Pnma", "cell": {"a": 5.457, "b": 3.926, "c": 7.376}, "sites": [["Rh", "4c", 0.027, 0.25, 0.1964], ["Rh", "4c", 0.159, 0.25, 0.5699], ["Si", "4c", 0.2232, 0.25, 0.8937]]}}, "values": {"volume_Å3_per_atom": 12.87, "density_g_per_cm3": 10.06, "formation_energy_eV_per_atom": -0.803, "band_gap_eV": 0.0, "magnetic_order": "none"}, "notes_on_the_results": {"notes": ["Relaxed Rh₂Si: space group Pnma, 12 atoms in the primitive cell, 12.87 Å³ per atom, 10.06 g/cm³", "Neighbours: Rh1 has 5 Si (2 at 2.45, 1 at 2.48 and 2 at 2.79 Å) and 8 Rh at 2.74 to 2.81 Å. Rh2 has 5 Si (4 at 2.40 to 2.43 and 1 at 2.96 Å) and 8 Rh at 2.74 to 2.81 Å. Si has 10 Rh (7 at 2.40 to 2.48 and 3 at 2.79 to 2.96 Å). The shortest Si–Si distance is 3.39 Å.", "Formation energy: −0.803 eV per atom, from fcc Rh (space group Fm-3m) and Si (space group Fd-3m).", "Magnetism: no moments. No lower state came from starting with parallel or opposed spins.", "Band gap (AM05): none, so it is a metal. The density of states at the Fermi level, averaged over about 0.1 eV, is 0.76 per eV per atom."]}, "run_times": {"this_calculation": ["VASP, AM05 single point, 9 runs (12 atoms): from 51 s (144 k-points, light settings) to 2.2 min (144 k-points, spin-polarised, light settings) on 16 vCPUs, summing to 13 min.", "The learned potential PET-OMat, finite-difference Hessian to precondition DFT's relaxation, 2 runs (12 atoms): 7 to 9 s each on 4 vCPUs (Intel Xeon).", "VASP, AM05 relaxation, 2 runs (12 atoms): 5.8 min (320 k-points, 3 steps) and 6.0 min (120 k-points, 5 steps) on 16 vCPUs (AMD EPYC).", "VASP, AM05 single point with band energies (12 atoms, 280 k-points, bands at 162 k-points): 3.9 min on 16 vCPUs (AMD EPYC).", "Together these used 7.8 vCPU-hours."]}}